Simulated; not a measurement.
{"formula": "LaNi2", "space_group": "Fd-3m", "property": "optical response and colour of a metal", "method": {"name": "r²SCAN", "program": "dft", "known_error": "In our tests on 21 metals, its reflectance near 633 nm missed the measured one by 4 percentage points in the median, but by 19 to 28 in copper, TiN and AuAl₂, and in an earlier test by 38 in VN."}, "notes": ["The spectrum is that of independent particles, without local fields or spin–orbit coupling. The free electrons' damping isn't calculated, but taken as 0.1 eV. The transitions between bands are smeared by 0.1 eV, and their lifetimes, which would smooth peaks and dips, are left out.", "A reflectance is a flat surface's at normal incidence, and the colour is that of its mirror reflection in daylight. They and ε are means over polarisations. The film is free-standing and has that mean ε, and the sunlight is AM1.5G. The sphere is far smaller than the wavelength, and a value for a range is a mean over photon energy. The dip is the lowest clear local minimum from 390 to 750 nm, and its place is only rough.", "r²SCAN misplaces the f levels of La, so the transitions from or to them are unreliable.", "The lowest plasmon is taken as the first energy at which ε₁ rises through zero with an ε₂ under 2, or under 5 if that zero is sharp. The strongest peak of energy loss can lie far higher. Over 8 eV ε₁ often grazes zero, so the plasmon can be many eV wide, and another zero could have counted. Its energy hasn't been tested against measurement."], "structure": {"origin_choice": 2, "cell": {"a": 7.311}, "sites": [["La", "8a", 0.125, 0.125, 0.125], ["Ni", "16d", 0.5, 0.5, 0.5]], "relaxed_in": "r²SCAN", "starting_structure": "a calculated one from the Materials Project"}, "values": {"unscreened_plasma_energy_of_free_electrons_eV": 3.65, "lowest_plasmon_eV": 12.69, "interband_onset_eV": null, "reflectance_percent": {"450 nm": 60, "550 nm": 55, "633 nm": 54, "650 nm": 53}, "permittivity_at_633_nm": {"ε1": 5.3, "ε2": 25}, "dip_in_reflectance": {"wavelength_nm": 690, "reflectance_percent": 51}, "interband_ε2": {"0.5 eV": 37, "0.75 eV": 69, "1 eV": 57, "1.25 eV": 47, "1.5 eV": 29, "2 eV": 25, "3 eV": 21, "5 eV": 8.3}, "colour_CIELAB": {"L*": 79, "a*": 0, "b*": -4, "C*": 4}, "sunlight_absorbed_by_an_opaque_piece_percent": 39, "daylight_through_a_10_nm_film_percent": 17, "absorption_of_a_small_sphere_in_water_um2_per_um3": {"400 to 700 nm": 10, "700 to 1350 nm": 4.4}, "mean_interband_ε2_from_800_to_2500_nm": 50}, "ground_state": {"method": "r²SCAN", "program": "dft", "energy_above_hull_meV_per_atom": 25, "magnetic_order": "none"}, "notes_on_the_results": {"notes": ["The mean ε₁ first rises through zero at 0.42 eV, but with an ε₂ of 51 that is too damped to count as a plasmon. The lowest zero that is sharp, or has little loss, is the plasmon at 12.69 eV.", "Up to 8 eV, the mean ε₂ of the transitions between bands has local peaks of 70 at 0.8 eV and 28 at 2.4 eV. It is already over 1 at 0.3 eV, the lowest energy that is looked at, so no onset is given. A clear window, in which it stays under 1 just above the plasmon, is looked for only where the plasmon lies under 5 eV.", "Between 0.5 and 5 eV, a small sphere of it in water absorbs with its most prominent peak at 1.69 eV, where its cross-section for each volume is 8.9 μm² per μm³ and ε is −0.45 + 20i. By 5 eV that cross-section has risen further, to 60. The sphere's plasmon needs ε₁ near −3.5 and a small ε₂."]}, "run_times": {"this_property": ["r²SCAN single point with independent-particle optics (6 atoms, 9×9×9 k-mesh, 74 empty bands): 6.4 min on 4 vCPUs (Intel Xeon)."]}}